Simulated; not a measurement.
{"formula": "Au2O3", "space_group": "Fdd2", "property": "point defect", "of": {"defect": "interstitial Au"}, "method": {"name": "r²SCAN supercell at one k-point, searched from several starting structures in PBEsol, relaxed in VASP, given its energies by single points in our DFT code, corrected for its size, and set against HSE06's band edges", "program": "VASP 6.6.1 for the supercells' structures, with our DFT code for their energies, our DFT code for the band edges and the permittivity, and pydefect 0.10.1 for the correction", "known_error": "This sort of defect wasn't checked systematically, but donors' levels deeper than 0.1 eV were 0.4 eV from measured ones on average, and anion vacancies' 0.6 eV; formation energies were 0.5 eV off for Schottky and Frenkel pairs, nearly all in halides, and a like calculation of neutral oxygen vacancies was 0.8 eV off. All those tests but the oxygen vacancies' had VASP's energies for the supercells, and not our DFT code's. The cells weren't relaxed again in our DFT code, which would usually change the energies only slightly. A capture's relaxation and emission peak are more sensitive to that."}, "notes": ["Charges from +3 to −1 were calculated, in a supercell of 80 atoms whose images lie 10.5 Å apart. There, at one mean-value k-point, away from Γ, VASP relaxed 18 defect structures with PBEsol, and then, with r²SCAN, the best at each charge that the defect held. A relaxation stops, often at its first step in the second functional, once it is predicted to gain under 4 meV more in the first or 8 meV in the second, and that gain is counted. One that runs out of steps may have up to 50 meV left. The size correction (after Kumagai and Oba) uses a static permittivity of 6.1 to 11.2 by axis.", "Where Au has a partly filled d or f shell, its levels are less sure, since r²SCAN misplaces such a shell.", "The remaining notes are on the crystal's structure and ground state.", "In our tests on compounds of Rh, Ir, Pd, Pt or Au with oxygen or a halogen, the gap in r²SCAN was typically 30 to 50% narrower than HSE06's, which may itself be too wide."], "caution": "Some of these results are doubtful; see the notes after them.", "structure": {"cell": {"a": 10.539, "b": 12.871, "c": 3.907}, "sites": [["Au", "16b", 0.1168, 0.2045, 0], ["O", "8a", 0, 0, 0.0648], ["O", "16b", 0.0188, 0.3321, 0.1348]], "relaxed_in": "r²SCAN", "starting_structure": "a measured one from the Crystallography Open Database"}, "values": {"host_band_gap_eV": 2.52, "stable_charges": [2, 1, 0], "transition_levels": [{"charges": "+2/+1", "above_valence_band_eV": 0.69, "below_conduction_band_eV": 1.83}, {"charges": "+1/0", "above_valence_band_eV": 1.92, "below_conduction_band_eV": 0.6}], "formation_energy_with_fermi_level_at_valence_band_top_eV": {"+2": 1.01, "+1": 1.7, "0": 3.61}, "formation_energy_with_fermi_level_in_mid_gap_eV": 2.96, "growth_for_these_energies": {"chemical_potentials_from_elements_at_0_K_eV": {"Au": 0.0}, "in_equilibrium_with": ["elemental Au"]}, "unpaired_electrons": {"+2": 1, "+1": 0, "0": 1}, "capture_of_a_carrier": {"charge_before": 2, "captures": "electron", "zero_phonon_line_eV": 1.83, "relaxation_energy_eV": 0.1, "mean_phonon_energy_meV": null, "huang_rhys_factor": null, "classical_barrier_to_nonradiative_capture_eV": null, "emission_peak_if_radiative_eV": 1.73, "emission_width_at_300_K_eV": 0.17}}, "ground_state": {"method": "r²SCAN", "program": "our DFT code", "energy_above_hull_meV_per_atom": 0, "magnetic_order": "none"}, "notes_on_the_results": {"notes": ["Aligned by the mean electrostatic potential, HSE06's valence-band top lies 0.88 eV below r²SCAN's, and its conduction-band bottom 0.39 eV above r²SCAN's, whose gap is 1.25 eV with the supercell's settings. These values leave out spin–orbit coupling, which narrows the ground state's gap by 0.02 eV. Unless it is said below, a deep level stays put while those edges move, so its depth changes by that edge's shift.", "The formation energies and levels are from single points in our DFT code with r²SCAN, at the same k-point, on the structures that VASP relaxed: the perfect cell's and the defect's at charges of +3, +2, +1, 0 and −1, and also as the trapped electron distorts it. The elements' energies are our DFT code's too, as the chemical potentials are. The structures, the spins, the orbitals that decide which states count and the relaxation that follows a capture are VASP's. So are r²SCAN's own gap and band edges above.", "At a charge of 0 the electron has a wide orbital made of the band's own states, so that electron's energy is counted from the conduction-band bottom, and moves with it from r²SCAN to HSE06.", "At a charge of +2, with one unpaired electron and 52% of the atoms' spin on three Au, it has 2 O at 1.94 to 1.99 Å. At a charge of +1, it has 2 O at 1.97 Å. At a charge of 0, with one unpaired electron, it has 4 O at 2.05 to 2.11 Å, and one Au atom has moved 1.5 Å away from it.", "By these energies the crystal can't form from O₂ at 1000 K and 1 bar (−1.10 eV for O), so the growth that needs the least of that gas is taken, whether or not it is the best.", "At a charge of +2 the defect can capture an electron from the conduction-band bottom, which frees 1.83 eV. The atoms then move, by 2.6 amu^½ Å in mass-weighted distance, and give 0.10 eV to phonons, so the emission peaks at 1.73 eV. Of that relaxation, 0.03 eV is the correction for the cell's size, mostly for the ions' polarisation beyond it. The motion and its forces are only those within the cell. They relax too little within the cell for the phonons' energy to be told from noise, but by a classical estimate the band is 0.17 eV wide at half its height at 300 K. As it came, that energy is 42 meV, for a Huang–Rhys factor of 2.3, which is only for information. The two states' parabolas cross 7.5 eV up, which is the classical barrier to capture without light. Any error in HSE06's gap passes into these energies. This isn't the light of a transition within Au's own d or f shells, which wasn't calculated. With so little relaxation the barrier can't be told from noise either. In our tests in GaN, this method's emission peaks were 0.15 to 0.9 eV too low.", "With the Fermi level at the valence-band top, the formation energy is 2.67 eV at a charge of +3 and 6.14 eV at −1. By these runs those charges are never stable, and in a larger cell the defect may not keep them.", "The level (+2/+1) lies inside r²SCAN's own valence band, and would leave the gap if it moved with that edge to HSE06's. Each charge's spin was chosen at a k-point that splits degenerate levels, and in PBEsol unless another came close there, so a higher one may be the true one. Only its likeliest places were calculated, so a lower one may have been missed. Only the nearest neighbours are listed, so longer bonds may be left out. HSE06 often makes so wide a gap too narrow, by a few tenths of an eV or, in the widest, by over 2 eV, so levels may lie further from one edge or both than is given, and one just inside the true gap may be missed. The edges' error also passes into the formation energies of charged states, and of those with a shallow or localised carrier."]}, "run_times": {"this_property": ["Our DFT code, r²SCAN single point, 8 runs: from 7 s (10 atoms, 81 k-points) to 63 s (80 atoms, 1 k-point) on 4 vCPUs, summing to 5.2 min.", "Our DFT code, HSE06 single point with band energies (10 atoms, 162 k-points, bands at 3 k-points): 98 s on 16 vCPUs (AMD EPYC).", "Our DFT code, r²SCAN single point with band energies, 2 runs (10 atoms, 192 k-points): 11 s (bands at 18 k-points) and 13 s (bands at 4 k-points) on 4 vCPUs.", "Our DFT code, r²SCAN DFPT Γ-point phonons, permittivity and Born charges with their ground state (10 atoms, 160 k-points, further k-points of its own for the field's response): 37 s on 16 vCPUs (AMD EPYC).", "pydefect, finite-size charge corrections, 27 runs: 2 to 4 s each on 4 vCPUs (AMD EPYC), summing to 66 s.", "Its runs, timed or not, include those on the perfect crystal, and any on an element, but not those behind its hull of competing phases."]}}